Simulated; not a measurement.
{"formula": "ZnPt3O6", "space_group": "Cmmm", "property": "surface energy and band edges", "of": {"face": "(0 0 1)", "terminations": ["Pt2O2, with ZnPtO4 at 1.59 Å beneath it as cut", "ZnPtO4, with Pt2O2 at 1.59 Å beneath it as cut"]}, "method": {"name": "r²SCAN on a slab", "program": "dft"}, "notes": ["The cut breaks 11.3 Pt–O (2.02 Å) and 5.7 Zn–O (2.17 Å) bonds per nm², for the two new faces together.", "The slab's two sides differ, so its energy and stress are their means, and any pair of numbers is in the order of the terminations.", "The slab is bare and stoichiometric. A learned potential (PET-OMat) chose its cut.", "The values leave out spin–orbit coupling.", "The remaining notes are on the crystal's structure and ground state.", "The gap of an oxide of Zn, Cd, In or tetravalent Sn in r²SCAN is often half the real one."], "caution": "Some of these results are doubtful; see the notes after them.", "values": {"mean_surface_energy_J_per_m2": null, "ionisation_energy_eV": null, "electron_affinity_eV": null}, "structure": {"cell": {"a": 7.112, "b": 9.937, "c": 3.173}, "sites": [["Zn", "2a", 0, 0, 0], ["Pt", "2b", 0.5, 0, 0], ["Pt", "4f", 0.25, 0.25, 0.5], ["O", "4j", 0, 0.1493, 0.5], ["O", "8p", 0.211, 0.3722, 0]], "relaxed_in": "r²SCAN", "starting_structure": "a calculated one from the Materials Project", "slab": {"atoms": 60, "thickness_A": 19.0, "surface_cell": {"a": 6.11, "b": 6.11, "gamma": 108.8}}}, "ground_state": {"method": "r²SCAN", "program": "dft", "energy_above_hull_meV_per_atom": 0, "magnetic_order": "none"}, "notes_on_the_results": {"notes": ["As cut, the slab has an electric field inside, from a polar cut or from charge that passes between its sides, and it wasn't relaxed. Another termination of this face needn't have one. Such a field tilts a slab's levels, and makes its energy depend on its thickness. So its figures are unreliable, and none is given as a value."], "on_the_method": {"known_error": "None applies, since it gives no value."}}, "run_times": {"this_property": ["The learned potential PET-OMat, first guess at the structure, which DFT may not use (10 atoms): 9 s on 4 vCPUs (AMD EPYC).", "The learned potential PET-OMat, screening and relaxations of candidate slabs, 3 runs (at most 128 atoms): from 88 s (1 face) to 6.7 min (13 faces) on 16 vCPUs, summing to 10 min.", "r²SCAN relaxation in a fixed cell, 8 runs (cell with vacuum): from 24 s (40 atoms, 16 k-points, 7 steps) to 2.2 min (80 atoms, 36 k-points, 5 steps) on 16 vCPUs (AMD EPYC), summing to 9.1 min.", "r²SCAN single point, 15 runs: from 9 s (10 atoms, 1,701 k-points) to 3.0 min (80 atoms, 72 k-points, cell with vacuum) on 16 vCPUs (AMD EPYC), summing to 14 min.", "r²SCAN single point, 4 runs: from 10 s (10 atoms, 270 k-points) to 26 s (40 atoms, 9 k-points, cell with vacuum) on 4 vCPUs (AMD EPYC), summing to 58 s.", "r²SCAN single point with band energies (60 atoms, 25 k-points, bands at 13 k-points, cell with vacuum): 40 s on 16 vCPUs (AMD EPYC).", "r²SCAN single point with band energies (10 atoms, 150 k-points, bands at 1 k-point): 8 s on 4 vCPUs (AMD EPYC).", "HSE06 single point with band energies (10 atoms, 150 k-points, bands at 4 k-points): 28 s on 16 vCPUs (AMD EPYC).", "HSE06 single point, 2 runs (40 atoms, cell with vacuum): 6.2 min (9 k-points) and 22 min (16 k-points) on 16 vCPUs (AMD EPYC).", "HSE06 single point, unfinished (60 atoms, 12 k-points, cell with vacuum): 5.0 h on 16 vCPUs (AMD EPYC).", "Together these used 97 vCPU-hours.", "These runs were for 5 cuts of its faces together."]}}